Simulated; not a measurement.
{"material": "amorphous B₆₅N₃₅ at 2.160 g/cm³", "family": "covalent amorphous films", "design": {"base": "B", "second": "N", "second_percent": 35, "third": null, "third_percent": 0, "fourth": null, "fourth_percent": 0, "packing": 67}, "nominal_atomic_percent": {"B": 65.0, "N": 35.0}, "method": "Learned potentials (NEPs) cooled 6 melts of about 100 atoms (starting temperature 3600 to 4400 K) at 8 to 32 K/ps, at the design's density. Of several coolings of each, the amorphous one of lowest energy was annealed by the learned potential PET-MAD. The amorphous ones were 6 from NEP89. r²SCAN+rVV10 then relaxed each glass's atoms at 0 K. Springs hindered gas molecules from forming while it was hot, and where there is Si they also hinder any O from bonding to C or H. The density is an input. So fast a quench leaves far more dangling bonds than a real film has, and the composition may really crystallise or unmix. VASP then calculated the cells in r²SCAN+rVV10 at one k-point, without spin. A cell counts as relaxed if no force is over 0.15 eV/Å. A learned potential proposes how the ions follow a strain or a field, and directions in which it slides are pinned. That can leave one cell's modulus a fifth too high. The moduli are Voigt's averages, an upper bound. Neighbours are counted within 0.4 Å of the sum of their covalent radii but not across four-membered rings, and their means are over the atoms other than hydrogen. The mean bond length averages each kind of bond's median, and leaves out bonds to hydrogen. The formation energy is from the elements' crystals and molecules, whose runs had their own cutoff and k-meshes, with no correction. The electrons' responses are plain r²SCAN's. The spectrum is of independent electrons on a finer mesh, with the empty bands raised by HSE06's shift. The index is at 633 nm, from ε∞ in a finite field, with that spectrum's dispersion. A defect's absorption can pull a cell's index below √ε∞.", "check_against_measurements": {"summary": "Against measurements on deposited films, at their measured densities, this method's mean error, and its root-mean-square error in a change, were: Young's modulus 15% high and 31% (9 cases, and 4 with no value); index 31% high and 76% (10 cases, and 7 with no value); dielectric constant κ 4% low and 23% (13 cases, and 1 with no value). Over amorphous materials of all sorts, they were 1% high and 2% for 50 bond lengths, and 1% high and 13% for 53 coordination numbers. The index did no better than predicting no change. No formation energy or thermal conductivity was compared.", "properties": {"Young's modulus": {"bar": "missed, with an error in a change of 31%, against a bar of 22% and 143% for predicting no change", "least_change_taken_as_resolved": "37%"}, "dielectric constant κ": {"bar": "missed, with an error in a change of 23%, against a bar of 15% and 40% for predicting no change", "least_change_taken_as_resolved": "27%"}, "mean bond length": {"bar": "missed, with an error in a change of 2.7% among films, against a bar of 2% and 22% for predicting no change", "least_change_taken_as_resolved": "4%"}, "mean coordination number": {"bar": "missed, with an error in a change of 13% (15% among films), against a bar of 10% and 69% for predicting no change", "least_change_taken_as_resolved": "17%"}}, "failed": {"refractive index": "an error in a change of 76%, against a bar of 3.5% and 18% for predicting no change"}}, "density_g_per_cm3": {"mean": 2.16, "standard_error": 0.0, "cells": 6}, "youngs_modulus_gpa": {"mean": 209.745, "standard_error": 7.614, "cells": 5}, "refractive_index": {"mean": 2.603, "standard_error": 0.136, "cells": 3}, "static_dielectric_constant": {"mean": 9.029, "standard_error": 1.138, "cells": 3}, "mean_coordination": {"mean": 3.75, "standard_error": 0.035, "cells": 6}, "mean_bond_length_angstrom": {"mean": 1.593, "standard_error": 0.004, "cells": 6}, "formation_energy_ev_per_atom": {"mean": -0.529, "standard_error": 0.018, "cells": 6}, "pressure_gpa": {"mean": -0.739, "standard_error": 0.941, "cells": 6}, "reuss_lower_bound_on_youngs_modulus_gpa": 161.131, "neighbours": {"B": {"B": {"number": 2.395, "median_distance_angstrom": 1.775}, "N": {"number": 1.687, "median_distance_angstrom": 1.463}}, "N": {"B": {"number": 3.133, "median_distance_angstrom": 1.463}}}, "notes_on_the_results": {"remarks": ["Cell 2 gave no elastic constants. The learned potential, which proposes the ions' moves, kept sliding into other minima.", "Cell 4 gave no response to a field. The electrons didn't reach self-consistency.", "HSE06's highest filled and lowest empty levels at Γ, which may be a defect's, lie 1.35, 1.25, 1.25, 1.29 eV apart in the cells. It puts the six levels on each side of the gap 0.65 eV further apart, on average, than r²SCAN does.", "The cells' own indices are 2.540, 2.401, 2.856.", "These cells' mean spectrum absorbs at the index's wavelength (α is about 80,000 cm⁻¹), so that figure is the real part."]}, "run_times": ["melt and quenches on learned NEPs in LAMMPS, and an anneal on PET-MAD-S 1.6, 6 runs (100 atoms): 5,308 to 5,864 s each on 4 vCPUs (AMD EPYC).", "r²SCAN+rVV10 relaxation in VASP, 6 runs (100 atoms): 363 to 1,090 s each on 16 vCPUs (AMD EPYC, Intel Xeon).", "r²SCAN response to a field in VASP, 3 runs (100 atoms): 534 to 1,160 s each on 16 vCPUs (AMD EPYC, Intel Xeon).", "r²SCAN+rVV10 force constants in VASP, 3 runs (100 atoms): 523 to 640 s each on 16 vCPUs (AMD EPYC, Intel Xeon).", "r²SCAN+rVV10 elastic constants in VASP, 5 runs (100 atoms): 536 to 1,099 s each on 16 vCPUs (AMD EPYC, Intel Xeon).", "HSE06 levels in VASP, 4 runs (100 atoms): 38 to 83 s each on 16 vCPUs (AMD EPYC, Intel Xeon).", "r²SCAN optical spectrum in VASP, 4 runs (100 atoms): 157 to 390 s each on 16 vCPUs (AMD EPYC, Intel Xeon).", "r²SCAN+rVV10 elastic constants in VASP, with no result: 197 s on 16 vCPUs (Intel Xeon).", "r²SCAN response to a field in VASP, with no result: 4,477 s on 16 vCPUs (AMD EPYC)."]}